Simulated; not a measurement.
{"formula": "NaNbS2", "space_group": "P6_3/mmc", "property": "surface energy and band edges", "of": {"face": "(1 0 -1 0)", "termination": "half a plane of NaNb, with S at 0.99 Å beneath it as cut"}, "method": {"name": "r²SCAN on a slab, with HSE06 for the band edges that are marked so", "program": "dft", "known_error": "In our tests on ten faces, ionisation energies were on average 0.4 eV off in HSE06 and 0.8 in r²SCAN, and up to 1.1 and 1.7 too low (MgO), and seven faces' affinities 0.3 and 0.4 eV off on average, and up to 0.9 and 1.2; the surface energy is untested."}, "notes": ["The band edges given are the crystal's own.", "The surface stress is rough: in our test on one face of a metal, it went from 0.8 to 1.9 N/m with the mesh and the thickness.", "The cut leaves half of one plane on each side, and a face that ends in a whole plane can have very different values.", "The slab is bare and stoichiometric. A learned potential (PET-OMat) chose its cut and starting positions, from which r²SCAN relaxed it, with its middle held. A reconstruction may have been missed."], "caution": "Some of these results are doubtful; see the notes after them.", "values": {"surface_energy_J_per_m2": 1.39, "ionisation_energy_eV": 3.08, "electron_affinity_eV": 2.28, "ionisation_energy_hse06_eV": 3.12, "electron_affinity_hse06_eV": 1.99, "work_function_eV": 3.18, "gap_at_face_eV": 0.0, "tensile_surface_stress_averaged_over_directions_N_per_m": 0.5, "outer_atoms_move_out_from_slab_middle_A": {"Na": -0.03, "Nb": -0.28}}, "structure": {"cell": {"a": 3.416, "c": 14.148}, "sites": [["Na", "2a", 0, 0, 0], ["Nb", "2b", 0, 0, 0.25], ["S", "4f", "1/3", "2/3", 0.1402]], "relaxed_in": "r²SCAN", "starting_structure": "a measured one from the Crystallography Open Database", "slab": {"atoms": 48, "thickness_A": 17.8, "surface_cell": {"a": 3.42, "b": 14.15, "gamma": 90.0}}}, "ground_state": {"method": "r²SCAN", "program": "dft", "energy_above_hull_meV_per_atom": 0, "magnetic_order": "none"}, "notes_on_the_results": {"notes": ["Those differ slightly, which adds to the error of any difference between the runs, and can by itself fail a check.", "The face has states of its own at the Fermi level. Moments or a larger reconstruction could open a gap and lower the energy.", "In the slab's middle the Fermi level lies 0.1 eV under the crystal's gap. In a thick crystal, charge would pass between the face and the inside and bend the bands, so the ionisation energy and the affinity may be too low by about as much.", "HSE06 was run on a mesh that is coarse for a slab with no gap, so its band edges are less sure.", "The cut breaks 12.4 Na–S (2.80 Å) and 8.3 Nb–S (2.51 Å) bonds per nm², besides 8.3 Nb–Nb (3.42 Å) contacts, for the two new faces together.", "Another cut of this face gives 1.34 J/m².", "The remaining notes are on the crystal's structure and ground state.", "At its size, the gap in r²SCAN is typically 20 to 40% too narrow, by our tests, and can be under half the real one."]}, "run_times": {"this_property": ["The learned potential PET-OMat, first guess at the structure, which DFT may not use (8 atoms): 11 s on 4 vCPUs (AMD EPYC).", "The learned potential PET-OMat, screening and relaxations of candidate slabs, 3 runs (at most 128 atoms): from 53 s (1 face) to 7.5 min (14 faces) on 16 vCPUs (AMD EPYC), summing to 9.3 min.", "r²SCAN relaxation in a fixed cell, 14 runs (cell with vacuum): from 7 s (16 atoms, 28 k-points, 4 steps) to 69 s (64 atoms, 22 k-points, 4 steps) on 16 vCPUs (AMD EPYC), summing to 8.2 min.", "r²SCAN single point, 6 runs: from 11 s (16 atoms, 15 k-points, cell with vacuum) to 54 s (8 atoms, 1,408 k-points) on 4 vCPUs (AMD EPYC), summing to 2.9 min.", "r²SCAN single point, 11 runs: from 15 s (40 atoms, 12 k-points, cell with vacuum) to 81 s (64 atoms, 48 k-points, cell with vacuum) on 16 vCPUs (AMD EPYC), summing to 8.5 min.", "r²SCAN single point (32 atoms, 45 k-points, cell with vacuum): 29 s on 16 vCPUs (AMD EPYC).", "r²SCAN single point with band energies (32 atoms, 45 k-points, bands at 37 k-points, cell with vacuum): 51 s on 16 vCPUs (AMD EPYC).", "HSE06 single point with band energies (8 atoms, 128 k-points, bands at 4 k-points): 16 s on 16 vCPUs (AMD EPYC).", "HSE06 single point (8 atoms, 128 k-points): 17 s on 16 vCPUs (AMD EPYC).", "r²SCAN single point with band energies, 2 runs (8 atoms, bands at 1 k-point): 7 s (128 k-points) and 7 s (162 k-points) on 4 vCPUs (AMD EPYC).", "HSE06 single point, 5 runs (cell with vacuum): from 23 s (16 atoms, 15 k-points) to 3.3 min (40 atoms, 12 k-points) on 16 vCPUs (AMD EPYC), summing to 9.9 min.", "Together these used 10 vCPU-hours.", "These runs were for 5 cuts of its faces together."]}}